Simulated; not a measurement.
{"series": "Dopants on 1.56% of the As sites of GaAs (3.4×10²⁰ cm⁻³)", "what_changes": "the dopant", "about": "These values are gathered from the members' own records, and the series may have further members that aren't given here. A pair of members is compared in the methods that have both. The methods disagree on it if two put it in opposite orders, each by more than any stated margin, and it's otherwise too close to tell if one is within that margin. Signs are counted likewise. A percentage is null where the mean size is within the margin. Agreement between methods doesn't show that they're right.", "quantities": [{"quantity": "free electrons for each dopant, with holes negative", "methods_and_checks": ["Plane-wave PAW calculations in VASP 6.6.1 (our patched build) of ordered supercells with the undoped lattice, on r²SCAN's structures (with rVV10 in a layered host), with no spin–orbit coupling. Our own script unfolds their bands onto the host's."], "members": [{"member": "C", "r²SCAN": -1.0, "TASK": -1.0, "LAK": -1.0}, {"member": "N", "note": "In TASK and LAK a band edge isn't well defined.", "r²SCAN": 0.0, "TASK": 0.0, "LAK": 0.0}, {"member": "O", "note": "In r²SCAN, TASK and LAK a band edge isn't well defined.", "r²SCAN": 0.0, "TASK": 0.0, "LAK": 0.0}, {"member": "F", "note": "It lowers its site's symmetry to the point group mm2. In TASK and LAK other states lie between the host's edges, so the cell's own gap is narrower.", "r²SCAN": 0.0, "TASK": 0.0, "LAK": 0.0}, {"member": "Si", "r²SCAN": -1.0, "TASK": -1.0, "LAK": -1.0}, {"member": "P", "r²SCAN": 0.0, "TASK": 0.0, "LAK": 0.0}, {"member": "S", "note": "In r²SCAN, TASK and LAK its effect on the Fermi level is uncertain.", "r²SCAN": 1.0, "TASK": 1.0, "LAK": 1.0}, {"member": "Ge", "r²SCAN": -1.0, "TASK": -1.0, "LAK": -1.0}, {"member": "Se", "r²SCAN": 1.0, "TASK": 1.0, "LAK": 1.0}, {"member": "Sn", "note": "In r²SCAN, TASK and LAK its carriers are neither clearly free nor clearly bound. In r²SCAN, TASK and LAK a band edge isn't well defined."}, {"member": "Sb", "r²SCAN": 0.0, "TASK": 0.0, "LAK": 0.0}, {"member": "Te", "r²SCAN": 1.0, "TASK": 1.0, "LAK": 1.0}, {"member": "Bi", "r²SCAN": 0.0, "TASK": 0.0, "LAK": 0.0}], "agreement": {"margin": 0.15, "all methods": {"on_each_member's_sign": {"agree": 6, "disagree": 0, "too_close_to_tell": 6}, "on_each_pair's_order": {"agree": 45, "disagree": 0, "too_close_to_tell": 21}}, "TASK against r²SCAN": {"on_each_member's_sign": {"agree": 6, "disagree": 0, "too_close_to_tell": 6}, "on_each_pair's_order": {"agree": 45, "disagree": 0, "too_close_to_tell": 21}, "mean_difference": 0.0, "mean_absolute_difference_as_percent_of_the_mean_size": 0.0, "mean_absolute_difference_in_changes_between_members_as_percent_of_their_mean_size": 0.0}, "LAK against r²SCAN": {"on_each_member's_sign": {"agree": 6, "disagree": 0, "too_close_to_tell": 6}, "on_each_pair's_order": {"agree": 45, "disagree": 0, "too_close_to_tell": 21}, "mean_difference": 0.0, "mean_absolute_difference_as_percent_of_the_mean_size": 0.0, "mean_absolute_difference_in_changes_between_members_as_percent_of_their_mean_size": 0.0}}}, {"quantity": "the change in the gap between the host's band edges, at the undoped lattice, in eV", "methods_and_checks": ["Plane-wave PAW calculations in VASP 6.6.1 (our patched build) of ordered supercells with the undoped lattice, on r²SCAN's structures (with rVV10 in a layered host), with no spin–orbit coupling. Our own script unfolds their bands onto the host's. None of these functionals has the carriers' dynamical screening, which narrows a real doped crystal's gap, and only the hybrid has part of their exchange. The gap's narrowing by carriers missed our check: for Si in β-Ga₂O₃ and Zn in GaAs, HSE06 gave only about 12% of that inferred from measurements, and the meta-GGAs about 5%. For 11 isovalent dopants in tetrahedral hosts and In₂O₃, HSE06's change of gap, with the lattice free, always had the measured sign, and a median error of 0.02 eV, or 18% (15 to 34% in the meta-GGAs). It missed our check on the differences between one host's dopants. The array's shape matters. For 147 dopants in two shapes of cell, scaled to one concentration, r²SCAN's change of gap differed by a median of 0.012 eV (28% of it), and for one in ten by over 0.04 eV, or more than its own size. The edges are the host's own, at Γ and at Γ, and each is the mean of any states that the dopant splits, at one k-point of the cell. Its own states, a split-off one or another valley may lie further into the gap."], "members": [{"member": "C", "r²SCAN": -0.081, "TASK": -0.109, "LAK": -0.107}, {"member": "N", "note": "In TASK and LAK a band edge isn't well defined.", "r²SCAN": -0.406}, {"member": "O", "note": "In r²SCAN, TASK and LAK a band edge isn't well defined."}, {"member": "F", "note": "It lowers its site's symmetry to the point group mm2. In TASK and LAK other states lie between the host's edges, so the cell's own gap is narrower.", "r²SCAN": 0.105, "TASK": 0.079, "LAK": 0.066}, {"member": "Si", "r²SCAN": -0.018, "TASK": -0.027, "LAK": -0.028}, {"member": "P", "r²SCAN": 0.005, "TASK": 0.007, "LAK": 0.005}, {"member": "S", "note": "In r²SCAN, TASK and LAK its effect on the Fermi level is uncertain.", "r²SCAN": -0.064, "TASK": -0.075, "LAK": -0.1}, {"member": "Ge", "r²SCAN": -0.041, "TASK": -0.052, "LAK": -0.054}, {"member": "Se", "r²SCAN": -0.029, "TASK": -0.036, "LAK": -0.048}, {"member": "Sn", "note": "In r²SCAN, TASK and LAK its carriers are neither clearly free nor clearly bound. In r²SCAN, TASK and LAK a band edge isn't well defined."}, {"member": "Sb", "r²SCAN": -0.004, "TASK": -0.013, "LAK": -0.012}, {"member": "Te", "r²SCAN": 0.013, "TASK": 0.009, "LAK": 0.007}, {"member": "Bi", "r²SCAN": -0.039, "TASK": -0.051, "LAK": -0.054}], "agreement": {"margin": 0.01, "all methods": {"on_each_member's_sign": {"agree": 7, "disagree": 0, "too_close_to_tell": 3}, "on_each_pair's_order": {"agree": 38, "disagree": 0, "too_close_to_tell": 7}}, "TASK against r²SCAN": {"on_each_member's_sign": {"agree": 7, "disagree": 0, "too_close_to_tell": 3}, "on_each_pair's_order": {"agree": 40, "disagree": 0, "too_close_to_tell": 5}, "mean_difference": -0.0115, "mean_absolute_difference_as_percent_of_the_mean_size": 29.8, "mean_absolute_difference_in_changes_between_members_as_percent_of_their_mean_size": 17.9}, "LAK against r²SCAN": {"on_each_member's_sign": {"agree": 7, "disagree": 0, "too_close_to_tell": 3}, "on_each_pair's_order": {"agree": 39, "disagree": 0, "too_close_to_tell": 6}, "mean_difference": -0.0172, "mean_absolute_difference_as_percent_of_the_mean_size": 43.1, "mean_absolute_difference_in_changes_between_members_as_percent_of_their_mean_size": 26.6}}}, {"quantity": "the change in the gap once the lattice is free, in eV", "methods_and_checks": ["Plane-wave PAW calculations in VASP 6.6.1 (our patched build) of ordered supercells with the undoped lattice, on r²SCAN's structures (with rVV10 in a layered host), with no spin–orbit coupling. Our own script unfolds their bands onto the host's. None of these functionals has the carriers' dynamical screening, which narrows a real doped crystal's gap, and only the hybrid has part of their exchange. The gap's narrowing by carriers missed our check: for Si in β-Ga₂O₃ and Zn in GaAs, HSE06 gave only about 12% of that inferred from measurements, and the meta-GGAs about 5%. For 11 isovalent dopants in tetrahedral hosts and In₂O₃, HSE06's change of gap, with the lattice free, always had the measured sign, and a median error of 0.02 eV, or 18% (15 to 34% in the meta-GGAs). It missed our check on the differences between one host's dopants. The array's shape matters. For 147 dopants in two shapes of cell, scaled to one concentration, r²SCAN's change of gap differed by a median of 0.012 eV (28% of it), and for one in ten by over 0.04 eV, or more than its own size. The edges are the host's own, at Γ and at Γ, and each is the mean of any states that the dopant splits, at one k-point of the cell. Its own states, a split-off one or another valley may lie further into the gap. To that is added the undoped host's change of gap, in r²SCAN, under the strain that would free the doped cell."], "members": [{"member": "C", "r²SCAN": -0.006, "TASK": -0.034, "LAK": -0.032}, {"member": "N", "note": "In TASK and LAK a band edge isn't well defined.", "r²SCAN": -0.328}, {"member": "O", "note": "In r²SCAN, TASK and LAK a band edge isn't well defined."}, {"member": "F", "note": "It lowers its site's symmetry to the point group mm2. In TASK and LAK other states lie between the host's edges, so the cell's own gap is narrower.", "r²SCAN": 0.139, "TASK": 0.113, "LAK": 0.1}, {"member": "Si", "r²SCAN": -0.014, "TASK": -0.023, "LAK": -0.024}, {"member": "P", "r²SCAN": 0.02, "TASK": 0.022, "LAK": 0.02}, {"member": "Ge", "r²SCAN": -0.043, "TASK": -0.054, "LAK": -0.056}, {"member": "Sn", "note": "In r²SCAN, TASK and LAK its carriers are neither clearly free nor clearly bound. In r²SCAN, TASK and LAK a band edge isn't well defined."}, {"member": "Sb", "r²SCAN": -0.036, "TASK": -0.044, "LAK": -0.043}, {"member": "Bi", "r²SCAN": -0.083, "TASK": -0.095, "LAK": -0.098}], "agreement": {"margin": 0.01, "all methods": {"on_each_member's_sign": {"agree": 6, "disagree": 0, "too_close_to_tell": 1}, "on_each_pair's_order": {"agree": 18, "disagree": 0, "too_close_to_tell": 3}}, "TASK against r²SCAN": {"on_each_member's_sign": {"agree": 6, "disagree": 0, "too_close_to_tell": 1}, "on_each_pair's_order": {"agree": 18, "disagree": 0, "too_close_to_tell": 3}, "mean_difference": -0.0131, "mean_absolute_difference_as_percent_of_the_mean_size": 28.2, "mean_absolute_difference_in_changes_between_members_as_percent_of_their_mean_size": 15.7}, "LAK against r²SCAN": {"on_each_member's_sign": {"agree": 6, "disagree": 0, "too_close_to_tell": 1}, "on_each_pair's_order": {"agree": 19, "disagree": 0, "too_close_to_tell": 2}, "mean_difference": -0.0157, "mean_absolute_difference_as_percent_of_the_mean_size": 32.3, "mean_absolute_difference_in_changes_between_members_as_percent_of_their_mean_size": 19.5}}}, {"quantity": "the Fermi level's depth into the valence band, in eV", "methods_and_checks": ["Plane-wave PAW calculations in VASP 6.6.1 (our patched build) of ordered supercells with the undoped lattice, on r²SCAN's structures (with rVV10 in a layered host), with no spin–orbit coupling. Our own script unfolds their bands onto the host's. The rise of the absorption edge, or of the Fermi level over the valence edge, missed our check: for 10 donors in oxides and GaN, HSE06's was always above the measured one, by a median of 0.24 eV, or 82%, and the meta-GGAs' by 0.23 to 0.29 eV. It had the right order in 39 of the 41 pairs of one lab's samples that differ by over 0.05 eV. Between two shapes of cell, for 120 donors and acceptors in r²SCAN, the dopant's effect on the Fermi level differed by a median of 0.006 eV (2% of its depth), and for one in ten by over 0.04 eV (9%). Its effect on the mass differed by under 4% of the mass for nine in ten."], "members": [{"member": "C", "r²SCAN": 0.138, "TASK": 0.146, "LAK": 0.136}, {"member": "Si", "r²SCAN": 0.14, "TASK": 0.147, "LAK": 0.137}, {"member": "Ge", "r²SCAN": 0.138, "TASK": 0.144, "LAK": 0.135}], "agreement": {"margin": 0.03, "all methods": {"on_each_member's_sign": {"agree": 3, "disagree": 0}, "on_each_pair's_order": {"agree": 0, "disagree": 0, "too_close_to_tell": 3}}, "TASK against r²SCAN": {"on_each_member's_sign": {"agree": 3, "disagree": 0}, "on_each_pair's_order": {"agree": 0, "disagree": 0, "too_close_to_tell": 3}, "mean_difference": 0.007, "mean_absolute_difference_as_percent_of_the_mean_size": 5.0, "mean_absolute_difference_in_changes_between_members_as_percent_of_their_mean_size": null}, "LAK against r²SCAN": {"on_each_member's_sign": {"agree": 3, "disagree": 0}, "on_each_pair's_order": {"agree": 0, "disagree": 0, "too_close_to_tell": 3}, "mean_difference": -0.00267, "mean_absolute_difference_as_percent_of_the_mean_size": 1.9, "mean_absolute_difference_in_changes_between_members_as_percent_of_their_mean_size": null}}}, {"quantity": "the holes' optical mass, in free electron masses", "methods_and_checks": ["Plane-wave PAW calculations in VASP 6.6.1 (our patched build) of ordered supercells with the undoped lattice, on r²SCAN's structures (with rVV10 in a layered host), with no spin–orbit coupling. Our own script unfolds their bands onto the host's. The masses missed our check against measured plasma energies: for 10 pairs of host and dopant, HSE06's median error was 32%, and the meta-GGAs' 19 to 34%. In HSE06, Mo in In₂O₃ got no mass, and counts as a miss. P in Ge was within 1%, Sn in In₂O₃ about 10% too light, C in GaAs 45% too heavy, and Nb in SrTiO₃ 65% too light. Two labs' masses for Al in ZnO themselves differ by a factor of 1.8. Between two shapes of cell, for 120 donors and acceptors in r²SCAN, the dopant's effect on the Fermi level differed by a median of 0.006 eV (2% of its depth), and for one in ten by over 0.04 eV (9%). Its effect on the mass differed by under 4% of the mass for nine in ten."], "members": [{"member": "C", "r²SCAN": 0.394, "TASK": 0.384, "LAK": 0.41}, {"member": "Si", "r²SCAN": 0.395, "TASK": 0.385, "LAK": 0.412}, {"member": "Ge", "r²SCAN": 0.399, "TASK": 0.391, "LAK": 0.419}], "agreement": {"margin": 0.03, "all methods": {"on_each_member's_sign": {"agree": 3, "disagree": 0}, "on_each_pair's_order": {"agree": 0, "disagree": 0, "too_close_to_tell": 3}}, "TASK against r²SCAN": {"on_each_member's_sign": {"agree": 3, "disagree": 0}, "on_each_pair's_order": {"agree": 0, "disagree": 0, "too_close_to_tell": 3}, "mean_difference": -0.00933, "mean_absolute_difference_as_percent_of_the_mean_size": 2.4, "mean_absolute_difference_in_changes_between_members_as_percent_of_their_mean_size": null}, "LAK against r²SCAN": {"on_each_member's_sign": {"agree": 3, "disagree": 0}, "on_each_pair's_order": {"agree": 0, "disagree": 0, "too_close_to_tell": 3}, "mean_difference": 0.0177, "mean_absolute_difference_as_percent_of_the_mean_size": 4.5, "mean_absolute_difference_in_changes_between_members_as_percent_of_their_mean_size": null}}}, {"quantity": "the holes' optical mass over that of the undoped host's rigid bands with as many, less one, in %", "methods_and_checks": ["Plane-wave PAW calculations in VASP 6.6.1 (our patched build) of ordered supercells with the undoped lattice, on r²SCAN's structures (with rVV10 in a layered host), with no spin–orbit coupling. Our own script unfolds their bands onto the host's. Between two shapes of cell, for 120 donors and acceptors in r²SCAN, the dopant's effect on the Fermi level differed by a median of 0.006 eV (2% of its depth), and for one in ten by over 0.04 eV (9%). Its effect on the mass differed by under 4% of the mass for nine in ten."], "members": [{"member": "C", "r²SCAN": 2.0, "TASK": 2.0, "LAK": 2.0}, {"member": "Si", "r²SCAN": 2.0, "TASK": 2.0, "LAK": 2.0}, {"member": "Ge", "r²SCAN": 3.0, "TASK": 4.0, "LAK": 4.0}], "agreement": {"margin": 8.0, "all methods": {"on_each_member's_sign": {"agree": 0, "disagree": 0, "too_close_to_tell": 3}, "on_each_pair's_order": {"agree": 0, "disagree": 0, "too_close_to_tell": 3}}, "TASK against r²SCAN": {"on_each_member's_sign": {"agree": 0, "disagree": 0, "too_close_to_tell": 3}, "on_each_pair's_order": {"agree": 0, "disagree": 0, "too_close_to_tell": 3}, "mean_difference": 0.333, "mean_absolute_difference_as_percent_of_the_mean_size": null, "mean_absolute_difference_in_changes_between_members_as_percent_of_their_mean_size": null}, "LAK against r²SCAN": {"on_each_member's_sign": {"agree": 0, "disagree": 0, "too_close_to_tell": 3}, "on_each_pair's_order": {"agree": 0, "disagree": 0, "too_close_to_tell": 3}, "mean_difference": 0.333, "mean_absolute_difference_as_percent_of_the_mean_size": null, "mean_absolute_difference_in_changes_between_members_as_percent_of_their_mean_size": null}}}, {"quantity": "the rise of the vertical absorption edge with holes, at the undoped lattice, in eV", "methods_and_checks": ["Plane-wave PAW calculations in VASP 6.6.1 (our patched build) of ordered supercells with the undoped lattice, on r²SCAN's structures (with rVV10 in a layered host), with no spin–orbit coupling. Our own script unfolds their bands onto the host's. None of these functionals has the carriers' dynamical screening, which narrows a real doped crystal's gap, and only the hybrid has part of their exchange. The rise of the absorption edge, or of the Fermi level over the valence edge, missed our check: for 10 donors in oxides and GaN, HSE06's was always above the measured one, by a median of 0.24 eV, or 82%, and the meta-GGAs' by 0.23 to 0.29 eV. It had the right order in 39 of the 41 pairs of one lab's samples that differ by over 0.05 eV."], "members": [{"member": "C", "r²SCAN": 0.177, "TASK": 0.149, "LAK": 0.14}, {"member": "Si", "r²SCAN": 0.241, "TASK": 0.232, "LAK": 0.22}, {"member": "Ge", "r²SCAN": 0.217, "TASK": 0.205, "LAK": 0.191}], "agreement": {"margin": 0.03, "all methods": {"on_each_member's_sign": {"agree": 3, "disagree": 0}, "on_each_pair's_order": {"agree": 2, "disagree": 0, "too_close_to_tell": 1}}, "TASK against r²SCAN": {"on_each_member's_sign": {"agree": 3, "disagree": 0}, "on_each_pair's_order": {"agree": 2, "disagree": 0, "too_close_to_tell": 1}, "mean_difference": -0.0163, "mean_absolute_difference_as_percent_of_the_mean_size": 7.7, "mean_absolute_difference_in_changes_between_members_as_percent_of_their_mean_size": 29.7}, "LAK against r²SCAN": {"on_each_member's_sign": {"agree": 3, "disagree": 0}, "on_each_pair's_order": {"agree": 2, "disagree": 0, "too_close_to_tell": 1}, "mean_difference": -0.028, "mean_absolute_difference_as_percent_of_the_mean_size": 13.2, "mean_absolute_difference_in_changes_between_members_as_percent_of_their_mean_size": 25.0}}}, {"quantity": "the lattice's mean linear strain over the dopants' density, in Å³", "methods_and_checks": ["r²SCAN in VASP 6.6.1 (our patched build): the stress of an ordered supercell, relaxed at the undoped lattice, over the host's stiffness. Against measured lattices, for 17 dopants in Si, Ge, diamond, GaAs, GaSb and two oxides, the median error in the strain over the dopants' density was 0.25 Å³, or 9%, with every sign right, which passed our check. In those oxides, Nb's in SrTiO₃ was 1% too large, and Sn's in In₂O₃ 37% too small. It has no layered host."], "members": [{"member": "C", "r²SCAN": -9.1}, {"member": "N", "note": "In TASK and LAK a band edge isn't well defined.", "r²SCAN": -9.47}, {"member": "O", "note": "In r²SCAN, TASK and LAK a band edge isn't well defined.", "r²SCAN": -6.7}, {"member": "F", "note": "It lowers its site's symmetry to the point group mm2. In TASK and LAK other states lie between the host's edges, so the cell's own gap is narrower.", "r²SCAN": -4.09}, {"member": "Si", "r²SCAN": -0.51}, {"member": "P", "r²SCAN": -1.83}, {"member": "Ge", "r²SCAN": 0.3}, {"member": "Sn", "note": "In r²SCAN, TASK and LAK its carriers are neither clearly free nor clearly bound. In r²SCAN, TASK and LAK a band edge isn't well defined.", "r²SCAN": 4.15}, {"member": "Sb", "r²SCAN": 3.83}, {"member": "Bi", "r²SCAN": 5.34}]}, {"quantity": "the scattering potential for holes, in eV Å³", "methods_and_checks": ["Plane-wave PAW calculations in VASP 6.6.1 (our patched build) of ordered supercells with the undoped lattice, on r²SCAN's structures (with rVV10 in a layered host), with no spin–orbit coupling. Our own script unfolds their bands onto the host's. The array folds host states near the valence edge onto each other, and the dopant's self-consistent potential mixes them. The scattering potential is the root-mean-square matrix element between those that first become nearly level, about 0.20 eV from the edge and 0.48 Å⁻¹ apart, times the cell's volume. Where a second band is nearly level at the same wavevector, the mean includes the element with it too, which may be zero by symmetry. In the Born approximation the rate of scattering between them goes as its square. It isn't a mobility, and says nothing of scattering between other states. It's left out where the dopant mixes them strongly with further levels. It hasn't been checked against measurements."], "members": [{"member": "C", "r²SCAN": 9.0, "TASK": 9.0, "LAK": 10.0}, {"member": "Si", "r²SCAN": 56.0, "TASK": 57.0, "LAK": 55.0}, {"member": "Ge", "r²SCAN": 67.0, "TASK": 68.0, "LAK": 68.0}], "agreement": {"margin": 10.0, "all methods": {"on_each_member's_sign": {"agree": 2, "disagree": 0, "too_close_to_tell": 1}, "on_each_pair's_order": {"agree": 3, "disagree": 0}}, "TASK against r²SCAN": {"on_each_member's_sign": {"agree": 2, "disagree": 0, "too_close_to_tell": 1}, "on_each_pair's_order": {"agree": 3, "disagree": 0}, "mean_difference": 0.667, "mean_absolute_difference_as_percent_of_the_mean_size": 1.5, "mean_absolute_difference_in_changes_between_members_as_percent_of_their_mean_size": 1.7}, "LAK against r²SCAN": {"on_each_member's_sign": {"agree": 2, "disagree": 0, "too_close_to_tell": 1}, "on_each_pair's_order": {"agree": 3, "disagree": 0}, "mean_difference": 0.333, "mean_absolute_difference_as_percent_of_the_mean_size": 2.3, "mean_absolute_difference_in_changes_between_members_as_percent_of_their_mean_size": 3.4}}}, {"quantity": "the gap between the cell's own filled and empty bands, at the undoped lattice, in eV", "methods_and_checks": ["Plane-wave PAW calculations in VASP 6.6.1 (our patched build) of ordered supercells with the undoped lattice, on r²SCAN's structures (with rVV10 in a layered host), with no spin–orbit coupling. Our own script unfolds their bands onto the host's. It's over the k-points that were run, and counts the dopant's own bands. It's negative where they overlap, and isn't given where the carriers are clearly free or a band is partly filled. "], "members": [{"member": "N", "note": "In TASK and LAK a band edge isn't well defined.", "r²SCAN": 0.519, "TASK": 1.024, "LAK": 0.893}, {"member": "O", "note": "In r²SCAN, TASK and LAK a band edge isn't well defined."}, {"member": "F", "note": "It lowers its site's symmetry to the point group mm2. In TASK and LAK other states lie between the host's edges, so the cell's own gap is narrower.", "r²SCAN": 0.996, "TASK": 1.372, "LAK": 1.256}, {"member": "P", "r²SCAN": 0.93, "TASK": 1.548, "LAK": 1.421}, {"member": "S", "note": "In r²SCAN, TASK and LAK its effect on the Fermi level is uncertain."}, {"member": "Sn", "note": "In r²SCAN, TASK and LAK its carriers are neither clearly free nor clearly bound. In r²SCAN, TASK and LAK a band edge isn't well defined."}, {"member": "Sb", "r²SCAN": 0.921, "TASK": 1.529, "LAK": 1.404}, {"member": "Bi", "r²SCAN": 0.886, "TASK": 1.49, "LAK": 1.361}], "agreement": {"margin": 0.01, "all methods": {"on_each_member's_sign": {"agree": 5, "disagree": 0}, "on_each_pair's_order": {"agree": 6, "disagree": 3, "too_close_to_tell": 1}}, "TASK against r²SCAN": {"on_each_member's_sign": {"agree": 5, "disagree": 0}, "on_each_pair's_order": {"agree": 6, "disagree": 3, "too_close_to_tell": 1}, "mean_difference": 0.542, "mean_absolute_difference_as_percent_of_the_mean_size": 63.8, "mean_absolute_difference_in_changes_between_members_as_percent_of_their_mean_size": 58.8}, "LAK against r²SCAN": {"on_each_member's_sign": {"agree": 5, "disagree": 0}, "on_each_pair's_order": {"agree": 6, "disagree": 3, "too_close_to_tell": 1}, "mean_difference": 0.417, "mean_absolute_difference_as_percent_of_the_mean_size": 49.0, "mean_absolute_difference_in_changes_between_members_as_percent_of_their_mean_size": 57.2}}}, {"quantity": "the scattering potential for electrons, in eV Å³", "methods_and_checks": ["Plane-wave PAW calculations in VASP 6.6.1 (our patched build) of ordered supercells with the undoped lattice, on r²SCAN's structures (with rVV10 in a layered host), with no spin–orbit coupling. Our own script unfolds their bands onto the host's. The array folds host states near the conduction edge onto each other, and the dopant's self-consistent potential mixes them. The scattering potential is the root-mean-square matrix element between those that first become nearly level, about 0.43 eV from the edge and 0.96 Å⁻¹ apart, times the cell's volume. Where a second band is nearly level at the same wavevector, the mean includes the element with it too, which may be zero by symmetry. In the Born approximation the rate of scattering between them goes as its square. It isn't a mobility, and says nothing of scattering between other states. It's left out where the dopant mixes them strongly with further levels. It hasn't been checked against measurements."], "members": [{"member": "F", "note": "It lowers its site's symmetry to the point group mm2. In TASK and LAK other states lie between the host's edges, so the cell's own gap is narrower.", "TASK": 97.0}, {"member": "P", "r²SCAN": 12.0, "TASK": 8.0, "LAK": 12.0}, {"member": "S", "note": "In r²SCAN, TASK and LAK its effect on the Fermi level is uncertain.", "r²SCAN": 160.0, "TASK": 160.0, "LAK": 170.0}, {"member": "Se", "r²SCAN": 100.0, "TASK": 110.0, "LAK": 110.0}, {"member": "Sb", "r²SCAN": 46.0, "TASK": 51.0, "LAK": 44.0}, {"member": "Te", "r²SCAN": 31.0, "TASK": 32.0, "LAK": 32.0}, {"member": "Bi", "r²SCAN": 43.0, "TASK": 45.0, "LAK": 40.0}], "agreement": {"margin": 10.0, "all methods": {"on_each_member's_sign": {"agree": 5, "disagree": 0, "too_close_to_tell": 1}, "on_each_pair's_order": {"agree": 13, "disagree": 0, "too_close_to_tell": 2}}, "r²SCAN against TASK": {"on_each_member's_sign": {"agree": 5, "disagree": 0, "too_close_to_tell": 1}, "on_each_pair's_order": {"agree": 14, "disagree": 0, "too_close_to_tell": 1}, "mean_difference": -2.33, "mean_absolute_difference_as_percent_of_the_mean_size": 5.4, "mean_absolute_difference_in_changes_between_members_as_percent_of_their_mean_size": 8.6}, "LAK against TASK": {"on_each_member's_sign": {"agree": 5, "disagree": 0, "too_close_to_tell": 1}, "on_each_pair's_order": {"agree": 13, "disagree": 0, "too_close_to_tell": 2}, "mean_difference": 0.333, "mean_absolute_difference_as_percent_of_the_mean_size": 6.4, "mean_absolute_difference_in_changes_between_members_as_percent_of_their_mean_size": 11.2}}}, {"quantity": "the Fermi level's depth into the conduction band, in eV", "methods_and_checks": ["Plane-wave PAW calculations in VASP 6.6.1 (our patched build) of ordered supercells with the undoped lattice, on r²SCAN's structures (with rVV10 in a layered host), with no spin–orbit coupling. Our own script unfolds their bands onto the host's. The rise of the absorption edge, or of the Fermi level over the valence edge, missed our check: for 10 donors in oxides and GaN, HSE06's was always above the measured one, by a median of 0.24 eV, or 82%, and the meta-GGAs' by 0.23 to 0.29 eV. It had the right order in 39 of the 41 pairs of one lab's samples that differ by over 0.05 eV. Between two shapes of cell, for 120 donors and acceptors in r²SCAN, the dopant's effect on the Fermi level differed by a median of 0.006 eV (2% of its depth), and for one in ten by over 0.04 eV (9%). Its effect on the mass differed by under 4% of the mass for nine in ten."], "members": [{"member": "S", "note": "In r²SCAN, TASK and LAK its effect on the Fermi level is uncertain.", "r²SCAN": 0.679, "TASK": 0.601, "LAK": 0.57}, {"member": "Se", "r²SCAN": 0.648, "TASK": 0.566, "LAK": 0.52}, {"member": "Te", "r²SCAN": 0.611, "TASK": 0.526, "LAK": 0.468}], "agreement": {"margin": 0.03, "all methods": {"on_each_member's_sign": {"agree": 3, "disagree": 0}, "on_each_pair's_order": {"agree": 3, "disagree": 0}}, "TASK against r²SCAN": {"on_each_member's_sign": {"agree": 3, "disagree": 0}, "on_each_pair's_order": {"agree": 3, "disagree": 0}, "mean_difference": -0.0817, "mean_absolute_difference_as_percent_of_the_mean_size": 12.6, "mean_absolute_difference_in_changes_between_members_as_percent_of_their_mean_size": 10.3}, "LAK against r²SCAN": {"on_each_member's_sign": {"agree": 3, "disagree": 0}, "on_each_pair's_order": {"agree": 3, "disagree": 0}, "mean_difference": -0.127, "mean_absolute_difference_as_percent_of_the_mean_size": 19.6, "mean_absolute_difference_in_changes_between_members_as_percent_of_their_mean_size": 50.0}}}, {"quantity": "the electrons' optical mass, in free electron masses", "methods_and_checks": ["Plane-wave PAW calculations in VASP 6.6.1 (our patched build) of ordered supercells with the undoped lattice, on r²SCAN's structures (with rVV10 in a layered host), with no spin–orbit coupling. Our own script unfolds their bands onto the host's. The masses missed our check against measured plasma energies: for 10 pairs of host and dopant, HSE06's median error was 32%, and the meta-GGAs' 19 to 34%. In HSE06, Mo in In₂O₃ got no mass, and counts as a miss. P in Ge was within 1%, Sn in In₂O₃ about 10% too light, C in GaAs 45% too heavy, and Nb in SrTiO₃ 65% too light. Two labs' masses for Al in ZnO themselves differ by a factor of 1.8. Between two shapes of cell, for 120 donors and acceptors in r²SCAN, the dopant's effect on the Fermi level differed by a median of 0.006 eV (2% of its depth), and for one in ten by over 0.04 eV (9%). Its effect on the mass differed by under 4% of the mass for nine in ten."], "members": [{"member": "S", "note": "In r²SCAN, TASK and LAK its effect on the Fermi level is uncertain.", "r²SCAN": 0.178, "TASK": 0.189, "LAK": 0.192}, {"member": "Se", "r²SCAN": 0.18, "TASK": 0.193, "LAK": 0.194}, {"member": "Te", "r²SCAN": 0.176, "TASK": 0.188, "LAK": 0.19}], "agreement": {"margin": 0.01, "all methods": {"on_each_member's_sign": {"agree": 3, "disagree": 0}, "on_each_pair's_order": {"agree": 0, "disagree": 0, "too_close_to_tell": 3}}, "TASK against r²SCAN": {"on_each_member's_sign": {"agree": 3, "disagree": 0}, "on_each_pair's_order": {"agree": 0, "disagree": 0, "too_close_to_tell": 3}, "mean_difference": 0.012, "mean_absolute_difference_as_percent_of_the_mean_size": 6.7, "mean_absolute_difference_in_changes_between_members_as_percent_of_their_mean_size": null}, "LAK against r²SCAN": {"on_each_member's_sign": {"agree": 3, "disagree": 0}, "on_each_pair's_order": {"agree": 0, "disagree": 0, "too_close_to_tell": 3}, "mean_difference": 0.014, "mean_absolute_difference_as_percent_of_the_mean_size": 7.9, "mean_absolute_difference_in_changes_between_members_as_percent_of_their_mean_size": null}}}, {"quantity": "the electrons' optical mass over that of the undoped host's rigid bands with as many, less one, in %", "methods_and_checks": ["Plane-wave PAW calculations in VASP 6.6.1 (our patched build) of ordered supercells with the undoped lattice, on r²SCAN's structures (with rVV10 in a layered host), with no spin–orbit coupling. Our own script unfolds their bands onto the host's. Between two shapes of cell, for 120 donors and acceptors in r²SCAN, the dopant's effect on the Fermi level differed by a median of 0.006 eV (2% of its depth), and for one in ten by over 0.04 eV (9%). Its effect on the mass differed by under 4% of the mass for nine in ten."], "members": [{"member": "S", "note": "In r²SCAN, TASK and LAK its effect on the Fermi level is uncertain.", "r²SCAN": 2.0, "TASK": 1.0, "LAK": 1.0}, {"member": "Se", "r²SCAN": 3.0, "TASK": 3.0, "LAK": 3.0}, {"member": "Te", "r²SCAN": 0.0, "TASK": 0.0, "LAK": 0.0}], "agreement": {"margin": 8.0, "all methods": {"on_each_member's_sign": {"agree": 0, "disagree": 0, "too_close_to_tell": 3}, "on_each_pair's_order": {"agree": 0, "disagree": 0, "too_close_to_tell": 3}}, "TASK against r²SCAN": {"on_each_member's_sign": {"agree": 0, "disagree": 0, "too_close_to_tell": 3}, "on_each_pair's_order": {"agree": 0, "disagree": 0, "too_close_to_tell": 3}, "mean_difference": -0.333, "mean_absolute_difference_as_percent_of_the_mean_size": null, "mean_absolute_difference_in_changes_between_members_as_percent_of_their_mean_size": null}, "LAK against r²SCAN": {"on_each_member's_sign": {"agree": 0, "disagree": 0, "too_close_to_tell": 3}, "on_each_pair's_order": {"agree": 0, "disagree": 0, "too_close_to_tell": 3}, "mean_difference": -0.333, "mean_absolute_difference_as_percent_of_the_mean_size": null, "mean_absolute_difference_in_changes_between_members_as_percent_of_their_mean_size": null}}}, {"quantity": "the rise of the vertical absorption edge with electrons, at the undoped lattice, in eV", "methods_and_checks": ["Plane-wave PAW calculations in VASP 6.6.1 (our patched build) of ordered supercells with the undoped lattice, on r²SCAN's structures (with rVV10 in a layered host), with no spin–orbit coupling. Our own script unfolds their bands onto the host's. None of these functionals has the carriers' dynamical screening, which narrows a real doped crystal's gap, and only the hybrid has part of their exchange. The rise of the absorption edge, or of the Fermi level over the valence edge, missed our check: for 10 donors in oxides and GaN, HSE06's was always above the measured one, by a median of 0.24 eV, or 82%, and the meta-GGAs' by 0.23 to 0.29 eV. It had the right order in 39 of the 41 pairs of one lab's samples that differ by over 0.05 eV."], "members": [{"member": "S", "note": "In r²SCAN, TASK and LAK its effect on the Fermi level is uncertain.", "r²SCAN": 0.642, "TASK": 0.557, "LAK": 0.494}, {"member": "Se", "r²SCAN": 0.645, "TASK": 0.562, "LAK": 0.496}, {"member": "Te", "r²SCAN": 0.652, "TASK": 0.567, "LAK": 0.499}], "agreement": {"margin": 0.03, "all methods": {"on_each_member's_sign": {"agree": 3, "disagree": 0}, "on_each_pair's_order": {"agree": 0, "disagree": 0, "too_close_to_tell": 3}}, "TASK against r²SCAN": {"on_each_member's_sign": {"agree": 3, "disagree": 0}, "on_each_pair's_order": {"agree": 0, "disagree": 0, "too_close_to_tell": 3}, "mean_difference": -0.0843, "mean_absolute_difference_as_percent_of_the_mean_size": 13.0, "mean_absolute_difference_in_changes_between_members_as_percent_of_their_mean_size": null}, "LAK against r²SCAN": {"on_each_member's_sign": {"agree": 3, "disagree": 0}, "on_each_pair's_order": {"agree": 0, "disagree": 0, "too_close_to_tell": 3}, "mean_difference": -0.15, "mean_absolute_difference_as_percent_of_the_mean_size": 23.2, "mean_absolute_difference_in_changes_between_members_as_percent_of_their_mean_size": null}}}]}